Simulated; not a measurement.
{"formula": "LaNi2Ga", "space_group": "R-3m", "property": "electric field gradients and quadrupole couplings", "method": {"name": "r²SCAN", "program": "our DFT code", "known_error": "In our tests on 74 crystals, 83 quadrupole couplings of various elements lay typically 10% from the measured ones, and within 25% four times in five, though small ones can be far off."}, "notes": ["The gradients are for atoms at rest. Vzz is the tensor's principal value of largest size. A coupling is the size of eQVzz/h, for the isotope's tabulated quadrupole moment Q (Stone, IAEA, INDC(NDS)-0833, 2021).", "The gradient at Ni is less sure than the known error says. In our repeats of gradients over 0.3 × 10²¹ V/m² that passed our other checks, our DFT code's and VASP's sizes differed by over a quarter at 17 of 48 sites of Ni and 12 of 44 of Ir, against 4% of all others."], "caution": "Some of these results are doubtful; see the notes after them.", "values": {"sites": {"La": {"Vzz_1e21_V_per_m2": -10.7, "asymmetry": 0.0, "isotope": "139La", "quadrupole_coupling_size_MHz": 53.5, "highest_NQR_line_MHz": 11.5}, "Ni": {"Vzz_1e21_V_per_m2": 5.62, "asymmetry": 0.0, "isotope": "61Ni", "quadrupole_coupling_size_MHz": 22.0, "highest_NQR_line_MHz": 11.0}, "Ga": {"Vzz_1e21_V_per_m2": 11.3, "asymmetry": 0.0, "Vzz_axis": "along c", "isotope": "69Ga", "quadrupole_coupling_size_MHz": 46.8, "highest_NQR_line_MHz": 23.4}}}, "structure": {"cell": {"a": 4.169, "c": 14.51}, "sites": [["La", "3a", 0, 0, 0], ["Ni", "6c", 0, 0, 0.1948], ["Ga", "3b", 0, 0, 0.5]], "relaxed_in": "r²SCAN", "starting_structure": "a calculated one from the Alexandria database"}, "ground_state": {"method": "r²SCAN", "program": "our DFT code", "energy_above_hull_meV_per_atom": 3, "magnetic_order": "none"}, "notes_on_the_results": {"notes": ["By Löwdin's projections, Ga's p orbital along the axis of Vzz holds 0.79 electrons, and the two across it 0.94 each on average. These counts move charge from anions to cations, so they compare only between sites with like neighbours, and to about 0.03 electron. In our tests an imbalance of under 0.2 electron followed the gradient poorly.", "At La and Ni, a coarser mesh of k-points may change the gradient by up to a quarter, or by 0.04 × 10²¹ V/m² where it is small."]}, "run_times": {"this_property": ["Our DFT code, r²SCAN single point with electric field gradients (4 atoms, 15,680 k-points): 26 s on 16 vCPUs (AMD EPYC).", "Our DFT code, r²SCAN single point with electric field gradients (4 atoms, 5,600 k-points): 23 s on 4 vCPUs (AMD EPYC).", "Our DFT code, r²SCAN single point (4 atoms, 3,125 k-points): 28 s on 4 vCPUs (AMD EPYC).", "Together these used 10 vCPU-minutes."]}}